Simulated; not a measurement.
{"formula": "Ca3Ag4Al2", "space_group": "C2/m", "property": "optical response and colour of a metal", "method": {"name": "r²SCAN", "program": "dft", "known_error": "In our tests on 21 metals, its reflectance near 633 nm missed the measured one by 4 percentage points in the median, but by 19 to 28 in copper, TiN and AuAl₂, and in an earlier test by 38 in VN."}, "notes": ["The spectrum is that of independent particles, without local fields or spin–orbit coupling. The free electrons' damping isn't calculated, but taken as 0.1 eV. The transitions between bands are smeared by 0.1 eV, and their lifetimes, which would smooth peaks and dips, are left out.", "A reflectance is a flat surface's at normal incidence, and the colour is that of its mirror reflection in daylight. They and ε are means over polarisations. The film is free-standing and has that mean ε, and the sunlight is AM1.5G. The sphere is far smaller than the wavelength, and a value for a range is a mean over photon energy. The dip is the lowest clear local minimum from 390 to 750 nm, and its place is only rough.", "r²SCAN puts the filled d bands of Ag too high, so any transitions from them begin too low, in a true metal by some tenths of an eV.", "The lowest plasmon is taken as the first energy at which ε₁ rises through zero with an ε₂ under 2, or under 5 if that zero is sharp. The strongest peak of energy loss can lie far higher. Over 8 eV ε₁ often grazes zero, so the plasmon can be many eV wide, and another zero could have counted. Its energy hasn't been tested against measurement."], "structure": {"cell": {"a": 11.051, "b": 4.636, "c": 8.803, "beta": 113.3}, "sites": [["Ca", "2a", 0, 0, 0], ["Ca", "4i", 0.3628, 0, 0.3077], ["Ag", "4i", 0.0919, 0, 0.4161], ["Ag", "4i", 0.2744, 0, 0.9235], ["Al", "4i", 0.3369, 0, 0.664]], "relaxed_in": "r²SCAN", "starting_structure": "a calculated one from the Alexandria database"}, "values": {"unscreened_plasma_energy_of_free_electrons_eV": 3.78, "least_unscreened_plasma_energy_over_polarisations_eV": 3.02, "polarisation_of_plasmon_and_onset": "in the direction in which the crystal conducts best", "lowest_plasmon_eV": 11.08, "interband_onset_eV": null, "reflectance_percent": {"450 nm": 71, "550 nm": 71, "633 nm": 67, "650 nm": 67}, "permittivity_at_633_nm": {"ε1": -12, "ε2": 17}, "dip_in_reflectance": {"wavelength_nm": 740, "reflectance_percent": 64}, "interband_ε2": {"0.5 eV": 80, "0.75 eV": 60, "1 eV": 41, "1.25 eV": 24, "1.5 eV": 19, "2 eV": 16, "3 eV": 3.9, "5 eV": 4.2}, "plasmonic_quality_−ε1/ε2_at_633_nm": 0.7, "colour_CIELAB": {"L*": 87, "a*": -3, "b*": 0, "C*": 3}, "sunlight_absorbed_by_an_opaque_piece_percent": 30, "daylight_through_a_10_nm_film_percent": 29, "width_of_hyperbolic_range_eV": 0.0, "absorption_of_a_small_sphere_in_water_um2_per_um3": {"400 to 700 nm": 28, "700 to 1350 nm": 5.0}, "mean_interband_ε2_from_800_to_2500_nm": 42}, "ground_state": {"method": "r²SCAN", "program": "dft", "energy_above_hull_meV_per_atom": 37, "magnetic_order": "none"}, "notes_on_the_results": {"notes": ["The free electrons' plasma energy is 3.78 eV (4.5 along b, 3.7 at 7° from c and 3.0 nearly perpendicular to the bc plane). The plasmon is given for light polarised in the direction in which the crystal conducts best. With the transitions between bands, the lowest plasmon lies at 11.08 eV, where that polarisation's ε₁ rises through zero and ε₂, with the free electrons' part, is 0.77.", "Up to 8 eV, the mean ε₂ of the transitions between bands has a local peak of 4.4 at 5.4 eV. For light polarised in the direction in which the crystal conducts best, the ε₂ of the transitions between bands is already over 1 at 0.3 eV, the lowest energy that is looked at, so no onset is given. A clear window, in which it stays under 1 just above the plasmon, is looked for only where the plasmon lies under 5 eV.", "At 633 nm, by axis, ε is −15 + 16i at 26° from c, −13 + 17i along b and −7.1 + 18i at 49° from a. Depending on the polarisation, the reflectance runs from 61 to 72%, a contrast of 10 points by the unrounded values.", "Between 0.5 and 5 eV, a small sphere of it in water absorbs with its most prominent peak at 3.36 eV, where its cross-section for each volume is 104 μm² per μm³ and ε is −3.4 + 3.3i for the polarisation that absorbs most. The sphere's plasmon needs ε₁ near −3.5 and a small ε₂.", "From 4.37 eV to 5.47 eV, ε₁ is negative for one polarisation and positive for another, and that is the widest of several such stretches. But to count as hyperbolic it has to be larger in size than ε₂ in both, and no such range is 0.05 eV wide. Within that stretch it comes nearest at 5.00 eV, where ε is −0.69 + 3.9i along b and 0.78 + 4.3i at 7° from a."]}, "run_times": {"this_property": ["r²SCAN single point with independent-particle optics (9 atoms, 288 k-points, 131 bands, k·p interpolation between the k-points): 2.4 min on 4 vCPUs (AMD EPYC)."]}}